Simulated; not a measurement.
{"molecule": "HfO(OH)", "what": "How hydroxooxohafnium ionises, takes up an electron and breaks into ions, in the gas", "formula": "HHfO2", "ligands": {"OH": "hydroxo"}, "about": "Each species is calculated as one molecule in vacuum, in its lowest form found. Molecules are chosen to fill series, and some have never been made.", "series": ["The ions of MO(OH), in the gas", "The ions of Hf(O)X, in the gas", "The ions of HfO(OH)ₙ, in the gas", "Ions by the loss of O from MO(OH), in the gas", "Ions by the loss of O from Hf(O)X, in the gas", "Ions by the loss of O from HfO(OH)ₙ, in the gas", "Ions by the loss of OH from MO(OH), in the gas", "Ions by the loss of X from Hf(O)X, in the gas"], "method": {"program": "PySCF 2.15.1, with density fitting. Our own code converges most of its orbitals, by direct minimisation, moves the atoms, and does some of its sums in a faster order.", "structures": "Relaxed in ωB97X-D3(BJ) and def2-TZVP (def2-SVP on C and H past 12 atoms), with core potentials beyond Kr, and with diffuse s and p functions for an anion. Differences of its forces gave the harmonic vibrations. Hirshfeld's charges and spins rest on spherical, spin-restricted Hartree–Fock atoms in their ground configurations, with fractional fillings.", "search": "A neutral's shapes, conformers and spins were searched with the learned potential OrbMol-v2, and then with DFT. Each ion was relaxed in its likely spins, first in def2-SVP, from the neutral's structure, from forms that the potential proposed and, with up to 8 atoms, from stretched and bent ones. It's the lowest form that any start reached, even if its bonds changed. Other isomers weren't searched for, and may lie lower.", "energies": "Differences of single points on those structures, with all electrons and scalar relativity (X2C), in x2c-TZVPPall with diffuse s, p and d functions (on H, x2c-TZVPall with a diffuse s). Each electronic state is the lowest found in ωB97X-D3(BJ), and the other methods start from it. Open shells are unrestricted, and so is a singlet where that was found to lower it. The main method is ωB97M-V, whose VV10 term is added after convergence, and B2GP-PLYP is a double hybrid. Each species has the spin that is lowest in ωB97M-V, unless all three other functionals put another lower. PBE0, and r²SCAN more so, tend to spread a hole or an extra electron too widely, which makes such ions too stable. An anion counts only if it holds its electron, in ωB97M-V and at its own structure, since the energy of one that doesn't depends on the basis.", "CCSD(T)": "On BHandHLYP's determinant of the same state, in x2c-QZVPPall with diffuse s to f functions (on H, x2c-TZVPPall with diffuse s and p). The empty orbitals are cut to the natural ones with fillings over about 10⁻⁴, and MP2 adds the rest. The valence is correlated, with the outer core of groups 1 to 12 and the filled d shell of groups 13 and 14. It isn't extrapolated to a complete basis.", "shared_terms": "Every method's value includes the same spin–orbit shift, from two-component X2C with Boettger's screening, in a split-valence basis, with 30% exact and 70% non-collinear Slater exchange, whose spin part is scaled where a transition metal's spin would otherwise change. In tests that scaling itself lowered a state by up to 0.14 eV (2% of an ionisation energy), and which states had it isn't recorded. The shift can also miss much of a degenerate level's lowering, which matters most in small radicals of heavy metals. Adiabatic values and thresholds are for 0 K, with the same unscaled zero-point energies. Vertical ones have none. An affinity is positive where the anion lies below the neutral.", "neutrals_whose_search_was_refined_in_PBE0-D3(BJ)_in_dft": ["Hf(OH)", "OH"]}, "checks_against_measurements": ["On 24 measured vertical ionisation energies of transition metals' compounds (d⁰ and d¹⁰ halides and oxides, metallocenes and two carbonyls), ωB97M-V is off by a mean of 0.22 eV (2.3%), which passes the limit of 5% that was set beforehand, as do its trends. It had no case like this one, so this counts as unchecked.", "On 23 measured adiabatic ionisation energies of transition metals' compounds (small oxides, carbonyls, Cp compounds and three monofluorides), ωB97M-V is off by a mean of 0.22 eV (2.9%), which passes the limit of 5% that was set beforehand, as do its trends. It had no case like this one, so this counts as unchecked.", "On 36 measured adiabatic electron affinities of transition metals' compounds (mostly oxides and carbonyls, with only two halides), ωB97M-V is off by a mean of 0.20 eV (9.8%), which passes the limit of 12% that was set beforehand, as do its trends. It had no case like this one, so this counts as unchecked.", "On 14 measured vertical detachment energies (two thirds of them of metal halides' closed-shell anions), ωB97M-V is off by a mean of 0.13 eV (2.7%), but that is too few to judge. It gave no value for 1 more. Its mean signed error is -2.0%, and its largest is 0.22 eV. Its differences between related molecules are 17% off, and 5 of the 5 that are clearly not zero have the right sign. The other methods' mean errors are PBE0-D3(BJ) 11.1% on 14, r²SCAN-D4 15.0% on 14, B2GP-PLYP-D3(BJ) 5.4% on 14, CCSD(T) 1.2% on 14.", "On 16 measured thresholds of dissociative ionisation (of halomethanes, three hydrides and three carbonyls), ωB97M-V is off by a mean of 0.25 eV (2.1%), which passes the limit of 3% that was set beforehand, as do its trends. It had no case like this one, so this counts as unchecked.", "Vertical affinities and the other thresholds have no check of their own."], "check_of_the_search": "120 of these molecules, of up to 25 atoms, were drawn at random and calculated again from other starts, with twice the search. Of 63 main-group ones, 59 kept their ionisation energies and adiabatic affinity within 0.05 eV (about 0.5% of an ionisation energy), and in 1 a value changed by over 0.2 eV or only one search found the ion. Of 57 with a transition metal, 54 kept their ionisation energies and adiabatic affinity within 0.05 eV (about 0.5% of an ionisation energy), and in none a value changed by over 0.2 eV or only one search found the ion.", "check_in_a_second_code": "Psi4 1.11 repeated ωB97M-V's single points for 56 small molecules drawn at random, from its own first guess and with no search for the electronic state. Of 99 adiabatic ionisation energies and affinities, 88 agree within 0.02 eV (about 0.2% of an ionisation energy, or 1% of an affinity), and 9 differ by over 0.1 eV. In 8 of those Psi4's total energies are the higher, as they would be if it stopped in a higher state. The median difference is 0.3 meV. ", "doubts": ["Some of these results are doubtful; see the notes after them."], "ionisation": {"vertical_ionisation_energy": {"eV": {"ωB97M-V": 7.36, "PBE0-D3(BJ)": 7.45, "r²SCAN-D4": 7.44, "B2GP-PLYP-D3(BJ)": 7.33, "CCSD(T)": 7.29}, "agreement": "They agree on its sign, and span 0.16 eV (2% of ωB97M-V's).", "of_which_eV": {"spin–orbit": 0.0}}, "adiabatic_ionisation_energy": {"eV": {"ωB97M-V": 7.22, "PBE0-D3(BJ)": 7.31, "r²SCAN-D4": 7.31, "B2GP-PLYP-D3(BJ)": 7.26, "CCSD(T)": 7.23}, "agreement": "They agree on its sign, and span 0.09 eV (1% of ωB97M-V's).", "of_which_eV": {"zero-point": 0.02, "spin–orbit": -0.01}}, "the_ion's_relaxation_from_the_neutral's_structure_in_ωB97M-V_eV": -0.13, "the_orbital_that_is_emptied_in_ωB97M-V": {"percent_on": {"Hf 6s": 67, "Hf 5d": 20, "beyond the free atoms' filled and partly filled shells": 10}, "rms_radius_Å": 1.8, "without_that_electron_it_is_a": "singlet"}}, "attachment": {"vertical_electron_affinity": {"eV": {"ωB97M-V": 1.56, "PBE0-D3(BJ)": 1.4, "r²SCAN-D4": 1.27, "B2GP-PLYP-D3(BJ)": 1.46, "CCSD(T)": 1.66}, "agreement": "They agree on its sign, and span 0.39 eV (25% of ωB97M-V's).", "of_which_eV": {"spin–orbit": 0.0}}, "adiabatic_electron_affinity": {"eV": {"ωB97M-V": 1.6, "PBE0-D3(BJ)": 1.41, "r²SCAN-D4": 1.29, "B2GP-PLYP-D3(BJ)": 1.52, "CCSD(T)": 1.74}, "agreement": "They agree on its sign, and span 0.45 eV (28% of ωB97M-V's).", "of_which_eV": {"zero-point": 0.02, "spin–orbit": -0.01}}, "anion's_vertical_detachment_energy": {"eV": {"ωB97M-V": 1.69, "PBE0-D3(BJ)": 1.51, "r²SCAN-D4": 1.38, "B2GP-PLYP-D3(BJ)": 1.57, "CCSD(T)": 1.78}, "agreement": "They agree on its sign, and span 0.40 eV (24% of ωB97M-V's).", "of_which_eV": {"spin–orbit": 0.0}}, "the_ion's_relaxation_from_the_neutral's_structure_in_ωB97M-V_eV": -0.04, "the_extra_electron's_orbital_in_the_relaxed_anion_in_ωB97M-V": {"percent_on": {"Hf 6s": 70, "Hf 5d": 14, "beyond the free atoms' filled and partly filled shells": 12}, "rms_radius_Å": 2.2, "without_that_electron_it_is_a": "doublet"}}, "breaking": {"a_threshold_is": "The least energy that an electron has to bring, for two parts at rest in their lowest forms. An ion can appear later than that, since no barrier or rate of breaking is calculated, and attachment happens only at the molecule's resonances, which aren't calculated either. A negative threshold means that the step gives out energy. To break a bond into neutrals or an ion pair, an electron usually has to excite the molecule first, which can take several eV more than the energy given. Only the breaks that are listed were calculated, and another, such as one within a ligand or the loss of H2 or HX, may need less.", "breaks": [{"parts": [{"species": "Hf(OH)", "name": "hydroxohafnium", "spins": {"Hf(OH)": "doublet", "Hf(OH)⁺": "singlet", "Hf(OH)⁻": "triplet"}, "in_ωB97M-V_eV": {"adiabatic ionisation energy": 6.42, "adiabatic electron affinity": -0.16}}, {"species": "O", "name": "oxygen atom", "spins": {"O": "triplet", "O⁺": "quartet", "O⁻": "doublet"}, "in_ωB97M-V_eV": {"adiabatic ionisation energy": 13.79, "adiabatic electron affinity": 1.47}}], "thresholds": [{"bond dissociation energy at 0 K": "HfO(OH) → Hf(OH) + O", "eV": {"ωB97M-V": 7.16, "PBE0-D3(BJ)": 7.39, "r²SCAN-D4": 7.75, "B2GP-PLYP-D3(BJ)": 7.5, "CCSD(T)": 7.29}, "agreement": "They agree on its sign, and span 0.59 eV (8% of ωB97M-V's).", "of_which_eV": {"zero-point": -0.1, "spin–orbit": -0.11}}, {"dissociative ionisation": "e⁻ + HfO(OH) → Hf(OH)⁺ + O + 2 e⁻", "eV": {"ωB97M-V": 13.58, "PBE0-D3(BJ)": 13.82, "r²SCAN-D4": 14.13, "B2GP-PLYP-D3(BJ)": 13.93, "CCSD(T)": 13.79}, "agreement": "They agree on its sign, and span 0.55 eV (4% of ωB97M-V's).", "of_which_eV": {"zero-point": -0.07, "spin–orbit": -0.03}, "dissociation_energy_of_HfO(OH)⁺_into_these_in_ωB97M-V_eV": 6.36}, {"dissociative ionisation": "e⁻ + HfO(OH) → Hf(OH) + O⁺ + 2 e⁻", "eV": {"ωB97M-V": 20.95, "PBE0-D3(BJ)": 21.22, "r²SCAN-D4": 21.44, "B2GP-PLYP-D3(BJ)": 21.14, "CCSD(T)": 20.8}, "agreement": "They agree on its sign, and span 0.64 eV (3% of ωB97M-V's).", "of_which_eV": {"zero-point": -0.1, "spin–orbit": -0.11}, "dissociation_energy_of_HfO(OH)⁺_into_these_in_ωB97M-V_eV": 13.73}, {"dissociative attachment": "e⁻ + HfO(OH) → Hf(OH)⁻ + O", "eV": {"ωB97M-V": 7.32, "PBE0-D3(BJ)": 7.31, "r²SCAN-D4": 7.56, "B2GP-PLYP-D3(BJ)": 7.61, "CCSD(T)": 7.34}, "agreement": "They agree on its sign, and span 0.30 eV (4% of ωB97M-V's).", "of_which_eV": {"zero-point": -0.12, "spin–orbit": -0.02}, "dissociation_energy_of_HfO(OH)⁻_into_these_in_ωB97M-V_eV": 8.92}, {"dissociative attachment": "e⁻ + HfO(OH) → Hf(OH) + O⁻", "eV": {"ωB97M-V": 5.69, "PBE0-D3(BJ)": 6.03, "r²SCAN-D4": 6.26, "B2GP-PLYP-D3(BJ)": 6.12, "CCSD(T)": 5.9}, "agreement": "They agree on its sign, and span 0.57 eV (10% of ωB97M-V's).", "of_which_eV": {"zero-point": -0.1, "spin–orbit": -0.11}, "dissociation_energy_of_HfO(OH)⁻_into_these_in_ωB97M-V_eV": 7.29}, {"ion pair": "e⁻ + HfO(OH) → Hf(OH)⁺ + O⁻ + e⁻", "eV": {"ωB97M-V": 12.11, "PBE0-D3(BJ)": 12.45, "r²SCAN-D4": 12.64, "B2GP-PLYP-D3(BJ)": 12.56, "CCSD(T)": 12.4}, "agreement": "They agree on its sign, and span 0.53 eV (4% of ωB97M-V's).", "of_which_eV": {"zero-point": -0.07, "spin–orbit": -0.03}}]}, {"parts": [{"species": "HfO", "name": "hafnium monoxide", "spins": {"HfO": "singlet", "HfO⁺": "doublet", "HfO⁻": "doublet"}, "in_ωB97M-V_eV": {"adiabatic ionisation energy": 7.98, "adiabatic electron affinity": 0.52}}, {"species": "OH", "name": "hydroxyl radical", "spins": {"OH": "doublet", "OH⁺": "triplet", "OH⁻": "singlet"}, "in_ωB97M-V_eV": {"adiabatic ionisation energy": 12.98, "adiabatic electron affinity": 1.7}}], "thresholds": [{"bond dissociation energy at 0 K": "HfO(OH) → HfO + OH", "eV": {"ωB97M-V": 4.6, "PBE0-D3(BJ)": 4.79, "r²SCAN-D4": 5.15, "B2GP-PLYP-D3(BJ)": 4.69, "CCSD(T)": 4.59}, "agreement": "They agree on its sign, and span 0.56 eV (12% of ωB97M-V's).", "of_which_eV": {"zero-point": -0.12, "spin–orbit": 0.06}}, {"dissociative ionisation": "e⁻ + HfO(OH) → HfO⁺ + OH + 2 e⁻", "eV": {"ωB97M-V": 12.58, "PBE0-D3(BJ)": 12.52, "r²SCAN-D4": 12.74, "B2GP-PLYP-D3(BJ)": 12.47, "CCSD(T)": 12.45}, "agreement": "They agree on its sign, and span 0.29 eV (2% of ωB97M-V's).", "of_which_eV": {"zero-point": -0.12, "spin–orbit": 0.05}, "dissociation_energy_of_HfO(OH)⁺_into_these_in_ωB97M-V_eV": 5.36}, {"dissociative ionisation": "e⁻ + HfO(OH) → HfO + OH⁺ + 2 e⁻", "eV": {"ωB97M-V": 17.58, "PBE0-D3(BJ)": 17.75, "r²SCAN-D4": 18.14, "B2GP-PLYP-D3(BJ)": 17.62, "CCSD(T)": 17.51}, "agreement": "They agree on its sign, and span 0.63 eV (4% of ωB97M-V's).", "of_which_eV": {"zero-point": -0.17, "spin–orbit": 0.06}, "dissociation_energy_of_HfO(OH)⁺_into_these_in_ωB97M-V_eV": 10.35}, {"dissociative attachment": "e⁻ + HfO(OH) → HfO⁻ + OH", "eV": {"ωB97M-V": 4.08, "PBE0-D3(BJ)": 4.09, "r²SCAN-D4": 4.16, "B2GP-PLYP-D3(BJ)": 4.23, "CCSD(T)": 4.01}, "agreement": "They agree on its sign, and span 0.22 eV (5% of ωB97M-V's).", "of_which_eV": {"zero-point": -0.13, "spin–orbit": -0.13}, "dissociation_energy_of_HfO(OH)⁻_into_these_in_ωB97M-V_eV": 5.68}, {"dissociative attachment": "e⁻ + HfO(OH) → HfO + OH⁻", "eV": {"ωB97M-V": 2.89, "PBE0-D3(BJ)": 3.21, "r²SCAN-D4": 3.53, "B2GP-PLYP-D3(BJ)": 2.96, "CCSD(T)": 2.81}, "agreement": "They agree on its sign, and span 0.72 eV (25% of ωB97M-V's).", "of_which_eV": {"zero-point": -0.12, "spin–orbit": 0.06}, "dissociation_energy_of_HfO(OH)⁻_into_these_in_ωB97M-V_eV": 4.5}, {"ion pair": "e⁻ + HfO(OH) → HfO⁺ + OH⁻ + e⁻", "eV": {"ωB97M-V": 10.88, "PBE0-D3(BJ)": 10.95, "r²SCAN-D4": 11.13, "B2GP-PLYP-D3(BJ)": 10.73, "CCSD(T)": 10.67}, "agreement": "They agree on its sign, and span 0.46 eV (4% of ωB97M-V's).", "of_which_eV": {"zero-point": -0.12, "spin–orbit": 0.05}}]}], "notes": ["In ωB97M-V the lowest dissociative ionisation here is e⁻ + HfO(OH) → HfO⁺ + OH + 2 e⁻, at 12.58 eV. It's the lowest in the other methods too.", "In ωB97M-V the lowest dissociative attachment here is e⁻ + HfO(OH) → HfO + OH⁻, at 2.89 eV. It's the lowest in the other methods too."]}, "structures": [{"species": "HfO(OH)", "spin": "doublet", "⟨S²⟩_in_ωB97M-V": 0.75, "starts_relaxed": {"by the learned potential": 24, "by DFT": 5}, "in_ωB97X-D3(BJ)": {"parts": [{"part": "Hf", "count": 1, "Hirshfeld_charge_e": 0.72, "Hirshfeld_spin": 0.98}, {"part": "O", "count": 1, "distances_Å": {"Hf–O": 1.749}, "Hirshfeld_charge_e": -0.51, "Hirshfeld_spin": 0.0}, {"part": "OH", "count": 1, "distances_Å": {"Hf–O": 1.941}, "Hirshfeld_charge_e": -0.21, "Hirshfeld_spin": 0.01}], "angles_degrees": {"O–Hf–O": [111]}, "zero_point_energy_eV": 0.419, "harmonic_wavenumbers_cm⁻¹": "189 482 510 670 957 3954", "atoms_Å": "Hf 0.000 0.000 0.000; O -1.553 -0.509 -0.622; O -0.095 0.408 1.895; H -0.800 0.391 2.543"}}, {"species": "HfO(OH)⁺", "spin": "singlet", "spins_relaxed": ["singlet", "triplet"], "starts_relaxed": {"by the learned potential": 40, "by DFT": 8}, "in_ωB97X-D3(BJ)": {"parts": [{"part": "Hf", "count": 1, "Hirshfeld_charge_e": 1.49}, {"part": "O", "count": 1, "distances_Å": {"Hf–O": 1.712}, "Hirshfeld_charge_e": -0.4}, {"part": "OH", "count": 1, "distances_Å": {"Hf–O": 1.88}, "Hirshfeld_charge_e": -0.09}], "angles_degrees": {"O–Hf–O": [108]}, "zero_point_energy_eV": 0.437, "harmonic_wavenumbers_cm⁻¹": "231 536 604 766 1024 3885", "atoms_Å": "Hf 0.000 0.000 0.000; O -1.544 -0.458 -0.581; O -0.155 0.384 1.834; H -0.795 0.413 2.553"}}, {"species": "HfO(OH)⁻", "spin": "singlet", "spins_relaxed": ["singlet", "triplet"], "starts_relaxed": {"by the learned potential": 40, "by DFT": 8}, "in_ωB97X-D3(BJ)": {"parts": [{"part": "Hf", "count": 1, "Hirshfeld_charge_e": -0.09}, {"part": "O", "count": 1, "distances_Å": {"Hf–O": 1.781}, "Hirshfeld_charge_e": -0.6}, {"part": "OH", "count": 1, "distances_Å": {"Hf–O": 1.999}, "Hirshfeld_charge_e": -0.31}], "angles_degrees": {"O–Hf–O": [112]}, "zero_point_energy_eV": 0.399, "harmonic_wavenumbers_cm⁻¹": "161 369 493 579 890 3941", "atoms_Å": "Hf 0.000 0.000 0.000; O -1.477 -0.577 -0.812; O -0.305 0.404 1.934; H -1.143 0.303 2.387"}}], "notes_on_the_results": {"doubts": ["In ωB97M-V, Hf(OH)⁺ is a mixture of spins (⟨S²⟩ is 0.22, against 0.00 for a pure singlet), and no energy is corrected for that.", "In ωB97M-V, Hf(OH)⁻ slid away from the electronic state that it started in."]}, "run_times": ["search over shapes, conformers and spins, with the learned potential OrbMol-v2, 2 runs (2 to 4 atoms): 13 to 20 s each on 4 vCPUs (AMD EPYC).", "ωB97X-D3(BJ) relaxations of a neutral species, with its vibrations, and its single points in four functionals and with spin–orbit coupling, and its ions at that structure, its Hartree–Fock orbitals and its dipole in small fields, in PySCF, 5 runs (1 to 4 atoms): 21 to 363 s each on 4 vCPUs (AMD EPYC).", "CCSD(T) in a quadruple-zeta basis, in PySCF, 3 runs (4 atoms): 66 to 250 s each on 8 vCPUs (AMD EPYC).", "search over the ions' shapes, conformers and spins, with the learned potential OrbMol-v2, 2 runs (3 to 4 atoms): 22 to 26 s each on 4 vCPUs (AMD EPYC).", "ωB97X-D3(BJ) relaxations of a cation, with its vibrations, and its single points in four functionals and with spin–orbit coupling, in PySCF, 5 runs (1 to 4 atoms): 7 to 260 s each on 4 vCPUs (AMD EPYC).", "ωB97X-D3(BJ) relaxations of an anion, with its vibrations, and its single points in four functionals and with spin–orbit coupling, in PySCF, 5 runs (1 to 4 atoms): 10 to 600 s each on 4 vCPUs (AMD EPYC).", "CCSD(T) in a quadruple-zeta basis, in PySCF, 12 runs (1 to 3 atoms): 5 to 179 s each on 4 vCPUs (AMD EPYC)."]}